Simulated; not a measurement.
{"formula": "CsNa2BSe3", "space_group": "Pmmn", "property": "refractive index and optical absorption", "method": {"name": "r²SCAN+rVV10 by independent particles, moved to HSE06's gap, without excitons, local fields, phonons or spin–orbit coupling", "program": "dft", "known_error": "In our tests on 54 crystals with direct gaps over 1.2 eV, it missed the refractive index measured below the gap by 3% on average, while Abbe numbers were about a quarter too high, and absorption near the edge was often only half the measured."}, "notes": ["Local fields, which are strong in a molecule or a molecular ion, would lower the index most along its bonds, and can halve the birefringence.", "The onsets share the error of HSE06's gap. In our tests on 150 semiconductors to which it gave 1 to 4 eV, HSE06 missed the measured gap by 0.3 eV on average, and was up to about 1 eV too narrow in ionic ones.", "Coordinates of k are in the reciprocal axes of the conventional cell.", "The remaining notes are on the crystal's structure and ground state.", "The gap in r²SCAN+rVV10 is typically 20 to 30% too narrow, by our tests."], "structure": {"origin_choice": 2, "cell": {"a": 7.325, "b": 7.61, "c": 7.05}, "sites": [["Cs", "2a", 0.25, 0.25, 0.1046], ["Na", "4e", 0.25, 0.5295, 0.6257], ["B", "2b", 0.25, 0.75, 0.2283], ["Se", "2b", 0.25, 0.75, 0.9529], ["Se", "4f", 0.52, 0.25, 0.6274]], "relaxed_in": "r²SCAN+rVV10", "starting_structure": "a calculated one, made by putting other elements into a structure from the Materials Project or the Crystallography Open Database and relaxing it with the learned potential PET-OMat"}, "values": {"refractive_index_at_long_wavelengths": 2.0, "electronic_permittivity": 4.02, "refractive_index_at_589_nm": 2.1, "refractive_index_at_589_nm_by_polarisation": {"along a": 2.18, "along b": 1.9, "along c": 2.19}, "birefringence_at_long_wavelengths": 0.243, "birefringence_at_589_nm": 0.298, "abbe_number": 14, "onset_of_direct_absorption_at_1_per_μm_eV": 3.59, "onset_above_band_gap_eV": 0.72, "onset_of_direct_absorption_at_10_per_μm_eV": 3.89, "direct_absorption_at_589_nm_per_μm": 0, "efficiency_of_an_ideal_solar_cell_0.5_μm_thick_by_direct_absorption_percent": 1.6}, "ground_state": {"method": "r²SCAN+rVV10", "program": "dft", "energy_above_hull_meV_per_atom": 6, "magnetic_order": "none"}, "notes_on_the_results": {"notes": ["Every transition is moved up by 0.56 eV, which makes the least direct gap 2.95 eV, as in HSE06. The band gap in HSE06 is 2.87 eV, and without phonons nothing is absorbed between the two.", "The transition across r²SCAN+rVV10's least direct gap, at the zone-boundary point k = (0, 0, 0.5), is forbidden or nearly so: its Kane energy 2|p|²/m is under 0.01 eV. The first transition at that point whose mean Kane energy is 1 eV or more lies 1.35 eV higher.", "Direct absorption that is under 1 per μm, but can still matter in a thick piece, begins at the least direct gap of 2.95 eV.", "Some polarisation reaches 1 per μm at 3.20 eV, and at 3.89 eV all of them do, a spread of 0.70 eV. By axis, it is first reached at 3.20 eV along a, 3.89 eV along b and 3.66 eV along c. In between, the strongest absorption falls back to 1.3 per μm, at 3.46 eV.", "Up to 10 eV, the mean ε₂, smoothed by 0.1 eV, has peaks of 4.6 at 4.5 eV, 4.9 at 6.8 eV and 4.9 at 7.7 eV.", "Sunlight (AM1.5G) offers 2.6 mA/cm² above the band gap of 2.87 eV, of which a film 500 nm thick on a mirror, with no reflection at its front, absorbs 0.7 by direct transitions. With only the radiative loss of a perfect absorber with that gap, a film's efficiency would be 1.6%."]}, "run_times": {"this_property": ["HSE06 single point with band energies (14 atoms, 36 k-points, bands at 5 k-points): 21 s on 16 vCPUs (AMD EPYC).", "r²SCAN+rVV10 single point with independent-particle optics (14 atoms, 48 k-points, 24-point k-mesh for the optics, 148 bands, k·p interpolation between the k-points): 87 s on 4 vCPUs (Intel Xeon).", "r²SCAN+rVV10 single point with independent-particle optics (14 atoms, 48 k-points, 1 k-point for the optics, 26 empty bands): 36 s on 4 vCPUs (Intel Xeon).", "Together these used 14 vCPU-minutes."]}}